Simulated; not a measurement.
{"material": "amorphous Hf₆₅Al₃₅ oxide", "nominal_atomic_percent": {"Al": 12.39, "Hf": 23.01, "O": 64.6}, "how_its_cells_were_made": "The learned potential PET-MAD-S 1.6 cooled 6 melts of about 98 atoms (starting temperature 3900 to 4500 K) at 86 to 99 K/ps, with its pressure corrected to DFT's, to 45% of their starting temperature, and then to 300 K in a few ps. VASP, in r²SCAN+rVV10 without spin, then relaxed each glass's atoms and volume at 0 K. Springs kept the hot anions from pairing. So fast a quench leaves more disorder than a real glass has, and the composition may really crystallise or unmix.", "cell": "Number 6 of 6. One cell's values scatter about the glass's.", "atoms_in_the_cell": {"Al": 12, "Hf": 22, "O": 62}, "structure": {"method": "A learned potential's quench, last relaxed in r²SCAN+rVV10 by our DFT code.", "cubic_cell_side_angstrom": 10.508, "positions_angstrom": {"Al": [[3.03, 1.39, 8.33], [8.56, 5.28, 3.12], [3.19, 4.57, 8.98], [5.28, 0.16, 10.35], [1.98, 1.06, 5.32], [0.3, 0.88, 8.17], [7.1, 4.92, 6.29], [2.75, 8.44, 0.11], [3.47, 7.33, 7.31], [1.12, 8.06, 8.09], [0.24, 3.54, 4.53], [10.36, 9.63, 6.17]], "Hf": [[0.63, 4.42, 0.83], [8.78, 1.45, 3.03], [5.31, 8.28, 1.8], [3.12, 4.87, 5.47], [0.9, 0.63, 0.75], [8.65, 7.33, 7.14], [0.06, 4.69, 7.83], [8.14, 10.09, 0.26], [5.86, 2.78, 8.58], [5.91, 9.61, 7.51], [5.46, 10.3, 4.29], [3.18, 2.52, 2.93], [5.68, 7.07, 4.75], [5.8, 3.4, 4.33], [8.52, 6.34, 0.36], [3.76, 5.45, 1.85], [6.52, 3.12, 1.27], [7.99, 1.41, 6.13], [8.91, 2.63, 9.76], [5.86, 6.27, 9.16], [10.4, 8.12, 2.07], [2.59, 8.75, 4.62]], "O": [[2.38, 1.05, 1.9], [5.0, 7.74, 8.14], [10.16, 4.43, 3.12], [2.54, 7.76, 9.02], [2.12, 8.26, 6.62], [8.98, 8.34, 0.35], [1.01, 4.37, 5.96], [9.75, 10.35, 2.0], [4.39, 5.12, 10.16], [0.17, 6.38, 0.94], [9.4, 2.38, 4.73], [9.75, 8.09, 5.72], [10.27, 2.69, 8.25], [6.9, 3.12, 6.02], [1.74, 0.98, 9.47], [6.45, 8.56, 3.56], [1.5, 2.33, 4.15], [5.19, 5.03, 5.39], [7.69, 0.43, 4.26], [7.78, 9.14, 7.27], [6.04, 4.68, 7.86], [1.31, 7.94, 3.37], [5.36, 1.94, 10.51], [7.83, 6.62, 8.98], [5.12, 8.82, 5.77], [1.22, 9.11, 0.67], [7.35, 2.82, 3.09], [9.54, 4.62, 9.89], [3.83, 3.02, 4.96], [7.08, 3.71, 9.92], [9.65, 0.62, 9.72], [6.38, 6.98, 0.49], [7.98, 1.65, 0.96], [4.05, 9.04, 3.22], [1.52, 4.55, 9.45], [7.84, 4.78, 1.55], [7.37, 5.12, 4.4], [6.07, 0.64, 6.18], [3.64, 6.92, 5.33], [6.67, 9.99, 9.42], [4.55, 0.5, 8.52], [6.39, 10.04, 1.37], [0.99, 10.14, 4.96], [2.46, 3.82, 1.38], [8.82, 5.05, 6.91], [4.95, 3.84, 2.37], [6.92, 6.73, 6.34], [1.84, 1.32, 7.04], [10.4, 2.52, 0.89], [8.83, 6.95, 2.57], [5.07, 1.56, 3.3], [3.39, 7.24, 1.17], [4.15, 9.45, 0.32], [9.7, 0.67, 6.69], [0.33, 9.55, 7.94], [10.51, 6.73, 8.08], [2.72, 4.99, 3.54], [5.16, 6.43, 2.88], [3.44, 0.2, 4.95], [3.17, 5.57, 7.51], [3.75, 3.01, 8.36], [7.6, 1.84, 8.21]]}}, "density": {"method": "The volume that VASP's r²SCAN+rVV10 gave after the learned potential's quench.", "known_error": "It was 4% from the measured density (root mean square) in 45 oxide glasses and dense films.", "g_per_cm3": 7.5}, "thermal_conductivity": {"method": "Calculated by the harmonic theory of Allen and Feldman, in r²SCAN+rVV10 without spin, by our plane-wave PAW DFT code. That relaxed the cell's atoms again at its volume, to 0.003 eV/Å, and found its force constants by perturbation theory, at 500 eV and Γ. They were interpolated to 4×4×4 wavevectors, with the long-ranged forces of the Born charges. A mode's diffusivity sums its couplings to the others by the heat flux, and we gave that sum's delta function a Gaussian's standard deviation of 1.3 meV, which is four spacings of the lower half of the modes. The modes have Bose–Einstein statistics, and the structure is frozen at every temperature. Anharmonicity, the long free paths of sound waves, any electrons' heat and a film's interfaces are left out.", "known_error": "It usually reads low, and it failed its check on films. For about 55 bulk oxide glasses at room temperature, it gave a median 0.8 of the measured value, and 0.65 to 1.1 for eight in ten. About a quarter of those were measured as diffusivities, which we multiplied by our own heat capacities. For 19 oxide and nitride films the median was 0.8 too, but that range was 0.5 to 1.6, and it predicted the changes between one laboratory's films no better than assuming none. In–Zn and In–Ga–Zn oxides read 0.45 to 0.75, and no oxide of Hf or Zr could be checked. Other temperatures are nearly unchecked, and the cold values can be much lower still, as Si₃N₄'s was at 100 K.", "at_300_k_w_per_m_k": 0.806, "along_x_y_and_z_at_300_k_w_per_m_k": [0.803, 0.823, 0.791], "by_temperature_w_per_m_k": {"100 K": 0.357, "150 K": 0.516, "200 K": 0.641, "250 K": 0.736, "300 K": 0.806, "400 K": 0.896, "500 K": 0.947, "600 K": 0.979}}, "dielectric_response": {"method": "Perturbation theory in r²SCAN+rVV10 by our DFT code, on a shifted 2×2×2 mesh, with the ions' part from the harmonic modes at Γ. One soft mode can dominate that part in a cell.", "known_error": "These weren't themselves checked against measurements. In 356 oxide cells both constants were a median 2% above those of a method in VASP, whose static constant erred by about 25% against measured oxides. That one was 1.6 to 1.8 times too high for five of nine films with much La or Zr, and only 0.4 to 0.6 of the four highest measured constants, those of Nb₂O₅, SrTa₂O₆, LaLuO₃ and a bismuth borate.", "electronic_dielectric_constant": 3.82, "static_dielectric_constant": 14.4, "mean_born_charges_e": {"Al": 2.95, "Hf": 4.81, "O": -2.28}}, "run_times": ["r²SCAN+rVV10 relaxation, perturbation theory with a field and Allen–Feldman sums in our DFT code (96 atoms): 610 s on 16 vCPUs (AMD EPYC)."]}